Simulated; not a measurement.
{"formula": "Ba4TeSeS2", "space_group": "P2/m", "property": "Bader charges", "method": {"name": "r²SCAN+rVV10, with Bader's analysis of the density", "program": "our DFT code", "known_error": "In our tests on over 100 crystals, our DFT code's and VASP's mean charges of an element differed by 0.01 e in the median, and by about 0.3 e at most, in perchlorates, where our DFT code's match a calculation with all the electrons."}, "notes": ["A Bader charge is not an oxidation state: in a salt it's usually smaller, and in an alloy it also counts how the atoms share the space.", "Our own script averages the atoms' charges, and gives any maximum of the density on a bond between two like atoms of a non-metal or metalloid to those atoms.", "The values leave out spin–orbit coupling.", "The remaining notes are on the crystal's structure and ground state.", "The gap in r²SCAN+rVV10 is typically 20 to 30% too narrow, by our tests.", "With spin–orbit coupling a gap in r²SCAN+rVV10 is usually too narrow, so it needn't be nearer the real one than the gap without."], "values": {"mean_charges_e": {"Ba": 1.44, "Te": -1.38, "Se": -1.44, "S": -1.47}, "mean_basin_volumes_Å3": {"Ba": 28.5, "Te": 51.2, "Se": 44.4, "S": 39.0}}, "structure": {"cell": {"a": 8.081, "b": 4.663, "c": 8.099, "beta": 109.42}, "sites": [["Ba", "2m", 0.2521, 0, 0.7372], ["Ba", "2n", 0.2626, 0.5, 0.2683], ["Te", "1a", 0, 0, 0], ["Se", "1e", 0.5, 0.5, 0], ["S", "1f", 0, 0.5, 0.5], ["S", "1g", 0.5, 0, 0.5]], "relaxed_in": "r²SCAN+rVV10", "starting_structure": "a calculated one from the Alexandria database"}, "ground_state": {"method": "r²SCAN+rVV10", "program": "our DFT code", "energy_above_hull_meV_per_atom": 29, "magnetic_order": "none"}, "run_times": {"this_property": ["Our DFT code, r²SCAN+rVV10 single point with Bader charges (8 atoms, 128 k-points): 24 s on 4 vCPUs (AMD EPYC)."]}}